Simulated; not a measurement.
{"formula": "Fr2RbNbTe4", "space_group": "I-42m", "property": "refractive index and optical absorption", "method": {"name": "r²SCAN+rVV10 by independent particles, moved to HSE06's gap, without excitons, local fields, phonons or spin–orbit coupling", "program": "dft", "known_error": "In our tests on 54 crystals with direct gaps over 1.2 eV, it missed the refractive index measured below the gap by 3% on average, while Abbe numbers were about a quarter too high, and absorption near the edge was often only half the measured."}, "notes": ["If p, d or f levels of Te form a band edge, spin–orbit coupling mixes them, which can brighten a weak or forbidden transition, though not one that parity forbids, and can shrink the spread between polarisations.", "The onsets share the error of HSE06's gap. In our tests on 150 semiconductors to which it gave 1 to 4 eV, HSE06 missed the measured gap by 0.3 eV on average, and was up to about 1 eV too narrow in ionic ones.", "Coordinates of k are in the reciprocal axes of the conventional cell.", "The remaining notes are on the crystal's structure and ground state.", "Nearly all the compounds of Fr from which the hull is built are copies of like elements' compounds, so a missing competing phase is likelier than usual.", "The gap in r²SCAN+rVV10 is typically 20 to 30% too narrow, by our tests.", "With spin–orbit coupling a gap in r²SCAN+rVV10 is usually too narrow, so it needn't be nearer the real one than the gap without."], "caution": "Some of these results are doubtful; see the notes after them.", "values": {"refractive_index_at_long_wavelengths": 2.34, "electronic_permittivity": 5.48, "refractive_index_at_589_nm": 2.87, "refractive_index_at_589_nm_by_polarisation": {"across c": 2.87, "along c": 2.88}, "birefringence_at_long_wavelengths": 0.022, "birefringence_at_589_nm": 0.011, "abbe_number": null, "onset_of_direct_absorption_at_1_per_μm_eV": 1.9, "onset_above_band_gap_eV": 0.02, "onset_of_direct_absorption_at_10_per_μm_eV": 2.32, "direct_absorption_at_589_nm_per_μm": 5.9, "efficiency_of_an_ideal_solar_cell_0.5_μm_thick_by_direct_absorption_percent": 24.6}, "structure": {"cell": {"a": 9.26, "c": 8.705}, "sites": [["Fr", "4c", 0, 0.5, 0], ["Rb", "2a", 0, 0, 0], ["Nb", "2b", 0, 0, 0.5], ["Te", "8i", 0.1638, 0.1638, 0.3253]], "relaxed_in": "r²SCAN+rVV10", "starting_structure": "a guess, made by putting other elements into another crystal's structure, with its cell estimated from like compounds, by learned potentials and a fit to DFT's volumes"}, "ground_state": {"method": "r²SCAN+rVV10", "program": "dft", "energy_above_hull_meV_per_atom": 13, "magnetic_order": "none"}, "notes_on_the_results": {"notes": ["Every transition is moved up by 0.43 eV, which makes the least direct gap 1.88 eV, as in HSE06. That is also its band gap.", "The transition across r²SCAN+rVV10's least direct gap, at the zone-boundary point k = (1, 0, 0), is weak: its Kane energy 2|p|²/m is 0.63 eV, as a mean over polarisations (0.94 across c and 0.00 along c). Several states lie at each end, and the Kane energy is summed over those at one end. The first transition at that point whose mean Kane energy is 1 eV or more lies 1.17 eV higher.", "Some polarisation reaches 1 per μm at 1.88 eV, and at 2.00 eV all of them do, a spread of 0.11 eV. By axis, it is first reached at 1.88 eV across c and 2.00 eV along c.", "Up to 9 eV, the mean ε₂, smoothed by 0.1 eV, has 6 peaks, of which the lowest in energy and the most prominent are 5.5 at 2.7 eV, 7.6 at 3.4 eV, 6.1 at 4.0 eV and 7.3 at 5.4 eV.", "Light of 589 nm lies above the direct gap, so the index there is the real part of a complex one, which we haven't tested and which can change fast with the wavelength. The mean index rises by 0.1628 from 656 to 486 nm, for an Abbe number of 11.5, which doesn't count, since the crystal absorbs at or near those wavelengths.", "Sunlight (AM1.5G) offers 17.6 mA/cm² above the band gap of 1.88 eV, of which a film 500 nm thick on a mirror, with no reflection at its front, absorbs 17.0. With only the radiative loss of a perfect absorber with that gap, a film's efficiency would be 24.6%.", "Spin–orbit coupling, which is left out, narrows the least direct gap by 0.16 eV, and may move the onsets by as much. The absorption at 589 nm could then be much stronger."]}, "run_times": {"this_property": ["HSE06 single point with band energies (8 atoms, 45 k-points, bands at 4 k-points): 22 s on 32 vCPUs (Intel Xeon).", "r²SCAN+rVV10 single point with independent-particle optics, 2 runs (8 atoms, 45 k-points): 44 s (1 k-point for the optics, 21 empty bands) and 4.4 min (67 empty bands, k·p interpolation between the k-points) on 4 vCPUs (Intel Xeon).", "Together these used 32 vCPU-minutes."]}}